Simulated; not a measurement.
{"formula": "Ti2V2Al", "space_group": "C2/m", "property": "orbital make-up of the electronic states", "method": {"name": "r²SCAN, with Löwdin's projections of the states", "program": "our DFT code", "known_error": "In our tests on 61 crystals, our DFT code and VASP agreed within 0.05 eV on a centre and 1 point on a share nine times in ten, but another choice of orbitals often changes a share by 10 to 60% of itself, and typically moves a centre by 0.1 eV, or by 0.3 for an early metal's d and 0.7 for a metal's p."}, "notes": ["Our DFT code projects the states on free atoms' orbitals, made orthogonal by Löwdin's method, and our own script averages over energy, so counts and shares are approximate.", "A shell's centre is the mean energy of the middle 80% of its filled states, over all its element's atoms, and its marks are the means around their 10% and 90% points. Its count includes its share of the bonds, so a formally empty shell has one too.", "Energies are from the Fermi level, and states are counted down to −17 eV. A shell may have gaps between its marks, so its centre is a mean and needn't be a level. Weight in a distant band can pull a mark far out, and the centre too.", "Densities of states are of both spins, and are converged to about 5%, except beside narrow peaks and in dips. Those at the Fermi level are averaged over about 0.1 eV, so beside a steep edge they take in its tail.", "The rest of the states lies in shells that aren't named, such as most elements' outer s, or in no orbital, as between the atoms. Most metals' empty p shells aren't projected on, so their neighbours' counts and shares take in part of that weight.", "The remaining notes are on the crystal's structure and ground state.", "r²SCAN can give a metal moments that are too large, or that the real one lacks, and can choose the wrong order."], "caution": "The crystal's structure or ground state is in some doubt; see the notes after the results.", "structure": {"cell": {"a": 12.976, "b": 4.349, "c": 2.793, "beta": 96.61}, "sites": [["Ti", "4i", 0.3909, 0, 0.5523], ["V", "4i", 0.2041, 0, 0.8318], ["Al", "2a", 0, 0, 0]], "relaxed_in": "r²SCAN", "starting_structure": "a calculated one from the Alexandria database"}, "values": {"filled_shells": {"Ti 3d": {"electrons_per_atom": 2.9, "centre_eV": -1.58, "lower_mark_eV": -3.3, "upper_mark_eV": -0.4}, "V 3d": {"electrons_per_atom": 3.9, "centre_eV": -1.56, "lower_mark_eV": -2.8, "upper_mark_eV": -0.5}, "Al 3p": {"electrons_per_atom": 2.6, "centre_eV": -2.77, "lower_mark_eV": -5.6, "upper_mark_eV": -0.8}}, "states_at_the_fermi_level_per_eV_per_atom": 0.55, "mean_states_per_eV_per_atom_in_ranges_from_the_fermi_level": {"−1.5 to 0 eV": 1.14, "−0.3 to 0 eV": 0.71, "0 to 0.3 eV": 0.82, "0 to 1.5 eV": 0.98}, "shares_at_the_fermi_level_percent": {"Ti 3d": 47, "V 3d": 39, "Al 3p": 4, "the rest": 10}, "states_at_the_fermi_level_per_eV_per_atom_of_its_element": {"Ti 3d": 0.64, "V 3d": 0.53, "Al 3p": 0.12}}, "ground_state": {"method": "r²SCAN", "program": "our DFT code", "energy_above_hull_meV_per_atom": 67, "magnetic_order": "antiferromagnetic"}, "notes_on_the_results": {"notes": ["Within 1.5 eV of the Fermi level the density of states, per eV and atom and averaged over about 0.1 eV, is highest (1.71) at −1.40 eV. It stays above half of that from −2.03 to −0.63 eV, which reaches beyond those 1.5 eV. Within 1.5 eV of the Fermi level it is lowest (0.55) at the Fermi level.", "The remaining notes are on the crystal's structure and ground state.", "Another structure of this formula, one built by analogy with a form of Ti₂V₂Rh, in space group I4/mmm, lies 27 meV per atom below the crystal."]}, "run_times": {"this_property": ["Our DFT code, r²SCAN single point with density of states (10 atoms, 567 k-points, 3,072-point k-mesh for the density of states, spin-polarised): 2.7 min on 16 vCPUs (Intel Xeon)."]}}